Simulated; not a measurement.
{"formula": "LaCu5Zn7", "space_group": "Imm2", "property": "optical response and colour of a metal", "method": {"name": "r²SCAN", "program": "dft", "known_error": "In our tests on 21 metals, its reflectance near 633 nm missed the measured one by 4 percentage points in the median, but by 19 to 28 in copper, TiN and AuAl₂, and in an earlier test by 38 in VN."}, "notes": ["The spectrum is that of independent particles, without local fields or spin–orbit coupling. The free electrons' damping isn't calculated, but taken as 0.1 eV. The transitions between bands are smeared by 0.1 eV, and their lifetimes, which would smooth peaks and dips, are left out.", "A reflectance is a flat surface's at normal incidence, and the colour is that of its mirror reflection in daylight. They and ε are means over polarisations. The film is free-standing and has that mean ε, and the sunlight is AM1.5G. The sphere is far smaller than the wavelength, and a value for a range is a mean over photon energy.", "r²SCAN puts the filled d bands of Cu too high, so any transitions from them begin too low, in a true metal by some tenths of an eV. r²SCAN misplaces the f levels of La, so the transitions from or to them are unreliable.", "The lowest plasmon is taken as the first energy at which ε₁ rises through zero with an ε₂ under 2, or under 5 if that zero is sharp. The strongest peak of energy loss can lie far higher. Over 8 eV ε₁ often grazes zero, so the plasmon can be many eV wide, and another zero could have counted. Its energy hasn't been tested against measurement."], "structure": {"cell": {"a": 4.863, "b": 8.888, "c": 8.808}, "sites": [["La", "2a", 0, 0, 0], ["Cu", "2b", 0, 0.5, 0.2744], ["Cu", "8e", 0.2498, 0.2502, 0.2568], ["Zn", "2a", 0, 0, 0.356], ["Zn", "2a", 0, 0, 0.6523], ["Zn", "2b", 0, 0.5, 0.7358], ["Zn", "4d", 0, 0.2749, 0.5052], ["Zn", "4d", 0, 0.3534, 0.0113]], "relaxed_in": "r²SCAN", "starting_structure": "a calculated one from the Alexandria database"}, "values": {"unscreened_plasma_energy_of_free_electrons_eV": 4.58, "least_unscreened_plasma_energy_over_polarisations_eV": 4.24, "polarisation_of_plasmon_and_onset": "along b", "lowest_plasmon_eV": 12.66, "interband_onset_eV": null, "reflectance_percent": {"450 nm": 62, "550 nm": 65, "633 nm": 65, "650 nm": 65}, "permittivity_at_633_nm": {"ε1": -10, "ε2": 19}, "interband_ε2": {"0.5 eV": 157, "0.75 eV": 82, "1 eV": 38, "1.25 eV": 26, "1.5 eV": 20, "2 eV": 18, "3 eV": 8.7, "5 eV": 6.7}, "plasmonic_quality_−ε1/ε2_at_633_nm": 0.55, "colour_CIELAB": {"L*": 85, "a*": -1, "b*": 3, "C*": 3}, "sunlight_absorbed_by_an_opaque_piece_percent": 28, "daylight_through_a_10_nm_film_percent": 24, "width_of_hyperbolic_range_eV": 0.0, "absorption_of_a_small_sphere_in_water_um2_per_um3": {"400 to 700 nm": 19, "700 to 1350 nm": 3.6}, "mean_interband_ε2_from_800_to_2500_nm": 55}, "ground_state": {"method": "r²SCAN", "program": "dft", "energy_above_hull_meV_per_atom": 52, "magnetic_order": "none"}, "notes_on_the_results": {"notes": ["The free electrons' plasma energy is 4.58 eV (4.2 along a, 4.7 along b and 4.7 along c). The plasmon is given for light polarised along b, where the crystal conducts best. With the transitions between bands, the lowest plasmon lies at 12.66 eV, where that polarisation's ε₁ rises through zero and ε₂, with the free electrons' part, is 1.0.", "For light polarised along b, the ε₂ of the transitions between bands is already over 1 at 0.3 eV, the lowest energy that is looked at, so no onset is given. A clear window, in which it stays under 1 just above the plasmon, is looked for only where the plasmon lies under 5 eV.", "At 633 nm, depending on the polarisation, it reflects 69% along a, 61% along b and 65% along c, a contrast of 8 points.", "The absorption of a small sphere of it in water has no strong, clear peak between 0.5 and 5 eV, but rises to 80 μm² per μm³ by 5 eV. The sphere's plasmon needs ε₁ near −3.5 and a small ε₂."]}, "run_times": {"this_property": ["r²SCAN single point with independent-particle optics (13 atoms, 320 k-points, 80-point k-mesh for the optics, 168 bands, k·p interpolation between the k-points): 5.7 min on 4 vCPUs (Intel Xeon)."]}}